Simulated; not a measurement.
{"material": "amorphous Sb₃₀Ge₇Se₅₆S₇", "nominal_atomic_percent": {"Ge": 7.0, "S": 7.0, "Sb": 30.0, "Se": 56.0}, "how_its_cells_were_made": "A learned potential (a NEP) cooled 6 melts of about 100 atoms (starting temperature 1200 K) at 0.7 K/ps, under 0.3 GPa, and another, PET-MAD, annealed them. VASP, in r²SCAN+rVV10 without spin, then relaxed each glass's atoms and volume at 0 K. The melts were cooled under a load, which was chosen to bring six trial glasses near their measured densities. So fast a quench leaves more disorder than a real glass has, and the composition may really crystallise or unmix.", "cells": 6, "density": {"method": "The volume that VASP's r²SCAN+rVV10 gave after the learned potential's quench.", "known_error": "It was about 4% under the measured density in 32 chalcogenide glasses and films.", "g_per_cm3": 4.94}, "thermal_conductivity": {"method": "Calculated by the harmonic theory of Allen and Feldman, in r²SCAN+rVV10 without spin, by our plane-wave PAW DFT code. That relaxed each cell's atoms again at its volume, to 0.003 eV/Å, and found its force constants by perturbation theory, at 300 eV and Γ. They were interpolated to 4×4×4 wavevectors, with the long-ranged forces of the Born charges. Those forces are left out in cells 2, 4, 5 and 6, where the filled and empty levels at that k-point, which may be a defect's, lie within 0.5 eV, and the levels there are smeared by 0.05 eV. A mode's diffusivity sums its couplings to the others by the heat flux, and we gave that sum's delta function a Gaussian's standard deviation of 0.36 to 0.37 meV, which is four spacings of the lower half of the modes. The modes have Bose–Einstein statistics, and the structure is frozen at every temperature. Anharmonicity, the long free paths of sound waves, any electrons' heat and a film's interfaces are left out.", "known_error": "It usually reads low, and it failed its check on changes. For about 35 chalcogenide glasses and films at room temperature, it gave a median of about 0.75 of the measured value, and 0.6 to 1.15 for eight in ten. Most bulk selenides read about 0.7, as did Ge₂Sb₂Te₅, the best-measured film, while one laboratory's films and two Te-rich glasses mostly read high. It followed the changes among bulk Ge–Ga–Se glasses, but among like tellurides it did worse than assuming none. Other temperatures are unchecked, and many such glasses soften or crystallise below 600 K.", "numerical_tests": "In tests on about ten chalcogenide cells, another k-point moved the value at 300 K by up to 4%, and the recommended 500 eV by about 1% at most. Leaving out the Born charges' forces lowered it by 2 to 6%. VASP's force constants, with our own sum, gave 7% more in one cell. Twice the atoms moved GeSe₂'s by −1 ± 3%.", "at_300_k_w_per_m_k": 0.161, "its_standard_error_over_the_cells": 0.003, "by_cell_at_300_k_w_per_m_k": {"1": 0.165, "2": 0.17, "3": 0.155, "4": 0.163, "5": 0.153, "6": 0.16}, "thermal_diffusivity_at_300_k_mm2_per_s": 0.12, "by_temperature_w_per_m_k": {"100 K": 0.145, "150 K": 0.154, "200 K": 0.158, "250 K": 0.16, "300 K": 0.161, "400 K": 0.162, "500 K": 0.163, "600 K": 0.163}}, "minimum_thermal_conductivity": {"method": "Cahill and Pohl's formula, for comparison, with the speeds of sound from Voigt's averages of VASP's r²SCAN+rVV10 elastic constants. For those a learned potential proposed how the ions follow a strain.", "known_error": "It reads high. For about 35 chalcogenides, the value at 300 K was a median 1.3 times the measured one, and 1.1 to 2.1 for eight in ten. Such cells' Young's moduli average about 14% under the measured ones, so the speeds are probably a little low.", "longitudinal_and_transverse_speeds_km_per_s": [2.36, 1.29], "at_300_k_w_per_m_k": 0.28, "at_high_temperature_w_per_m_k": 0.29}, "thermodynamics": {"method": "Our harmonic sums over the same r²SCAN+rVV10 modes of our DFT code, at constant volume.", "known_error": "They weren't checked against measurements. They leave out anharmonicity, expansion, the glass transition and the configurational entropy.", "heat_capacity_j_per_g_k": {"100 K": 0.206, "150 K": 0.241, "200 K": 0.257, "250 K": 0.266, "300 K": 0.271, "400 K": 0.276, "500 K": 0.279, "600 K": 0.28}, "vibrational_entropy_at_300_k_j_per_k_and_mole_of_atoms": 42.7, "zero_point_energy_mev_per_atom": 24.6}, "vibrations": {"method": "Our sums over the same harmonic r²SCAN+rVV10 modes and Allen–Feldman diffusivities of our DFT code, with the cells pooled. A participation ratio is 1 where all atoms share a mode's energy equally.", "known_error": "They weren't checked against measurements. In four cells of various glasses, VASP's wavenumbers agreed within about 5 cm⁻¹ (root mean square). So small a cell describes the lowest band poorly, and overstates a localised mode's participation ratio.", "columns": ["per cent of the modes", "their mean diffusivity in mm²/s", "per cent of the conductivity at 300 K", "their mean participation ratio at Γ", "per cent of the infrared intensity at Γ, by the Born charges of cells 1 and 3"], "by_wavenumber_per_cm": {"0 to 50": [16.4, 0.306, 43.6, 0.45, 4.7], "50 to 100": [28.4, 0.145, 35.4, 0.43, 15.3], "100 to 150": [16.7, 0.07, 9.8, 0.27, 20.8], "150 to 200": [15.9, 0.056, 7.2, 0.19, 28.5], "200 to 250": [12.5, 0.032, 3.2, 0.15, 10.4], "250 to 300": [6.9, 0.011, 0.6, 0.05, 11.6], "300 to 350": [2.2, 0.01, 0.2, 0.04, 5.8], "350 to 400": [0.9, 0.001, 0.0, 0.02, 2.5], "400 to 450": [0.1, 0.002, 0.0, 0.02, 0.4]}}, "run_times": ["r²SCAN+rVV10 relaxation, perturbation theory with a field and Allen–Feldman sums in our DFT code, 2 runs (100 atoms): 968 to 1,225 s each on 16 vCPUs (AMD EPYC).", "r²SCAN+rVV10 relaxation, perturbation theory and Allen–Feldman sums in our DFT code, 4 runs (100 atoms): 811 to 885 s each on 16 vCPUs (AMD EPYC)."]}